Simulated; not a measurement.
{"formula": "La5Rh2Au5", "space_group": "C2/m", "property": "relaxed structure and formation energy", "method": {"name": "r²SCAN", "program": "our DFT code", "known_error": "On alloys and other crystals with few anions or none in our tests, it missed measured formation enthalpies by 0.05 eV per atom and volumes by 1.5% on average. Its competing phases and elements may have used any of our builds. Put on one zero, their energies agreed within 0.13 meV per atom in nine of ten, but about one magnetic run in fifty ended in another state."}, "notes": ["A learned potential took the relaxation's first steps, and DFT finished it. No distortion of lower symmetry was looked for, except any that an order of spins or orbitals brings, so the crystal may be unstable against one.", "The values with spin–orbit coupling rest on a further run, with no atom moved. All the others leave it out. In our tests on six compounds, our DFT code and VASP differed by 0.01 eV per atom on average in the coupling's effect on the formation energy.", "The hull is built from a list of measured and predicted phases of these elements, in the same method. Most of those were relaxed by a learned potential and then loosely by DFT, which in a few left the potential's cell as it was.", "In our tests the cohesive energies of 22 transition metals missed by 0.4 eV per atom on average, and a compound carries its elements' errors in proportion.", "The states at the Fermi level are averaged over about 0.1 eV.", "A label such as La1 counts that element's sites, in the structure's order.", "The formation energy is relative to double hcp La, fcc Rh and fcc Au.", "Our list of phases has no other structure of this formula, so none was compared."], "structure": {"cell": {"a": 17.196, "b": 4.063, "c": 11.953, "beta": 133.25}, "sites": [["La", "2a", 0, 0, 0], ["La", "4i", 0.1083, 0, 0.4058], ["La", "4i", 0.1901, 0, 0.8079], ["Rh", "4i", 0.3817, 0, 0.7524], ["Au", "2d", 0, 0.5, 0.5], ["Au", "4i", 0.2553, 0, 0.32], ["Au", "4i", 0.4152, 0, 0.1319]], "relaxed_in": "r²SCAN", "before_relaxation": {"source": "a calculated one from the Alexandria database", "space_group": "C2/m", "cell": {"a": 17.261, "b": 4.105, "c": 11.965, "beta": 133.41}, "sites": [["La", "2a", 0, 0, 0], ["La", "4i", 0.1096, 0, 0.4068], ["La", "4i", 0.1887, 0, 0.807], ["Rh", "4i", 0.3798, 0, 0.7524], ["Au", "2d", 0, 0.5, 0.5], ["Au", "4i", 0.2574, 0, 0.3203], ["Au", "4i", 0.4154, 0, 0.1324]]}}, "values": {"formation_energy_eV_per_atom": -0.842, "energy_above_hull_meV_per_atom": 23, "cohesive_energy_eV_per_atom": 4.81, "band_gap_eV": 0.0, "states_at_fermi_level_per_eV_per_atom": 0.58, "unenhanced_sommerfeld_coefficient_mJ_per_K2_per_mol_of_atoms": 1.36, "density_g_per_cm3": 10.29, "volume_Å3_per_atom": 25.35, "magnetic_order": "none", "formation_energy_with_spin_orbit_eV_per_atom": -0.853, "band_gap_with_spin_orbit_eV": 0.0, "states_at_fermi_level_with_spin_orbit_per_eV_per_atom": 0.58, "dimensions_of_bonding": 3, "is_polar": false, "nearest_neighbours_Å": {"Rh–Au": 2.74, "La–Rh": 2.86, "La–Au": 3.05, "Au–Au": 3.15}, "neighbours": {"La1": "4 Rh at 2.96 Å, 6 Au (2 at 3.30 and 4 at 3.45 Å) and 2 La at 3.82 Å", "La2": "3 Rh (2 at 2.86 and 1 at 3.55 Å), 7 Au at 3.14 to 3.43 Å and 5 La at 3.82 to 4.06 Å", "La3": "7 Au at 3.05 to 3.45 Å, 1 Rh at 3.78 Å and 6 La (1 at 3.86, 1 at 3.98 and 4 at 4.06 Å)", "Rh": "3 Au (1 at 2.74 and 2 at 2.76 Å) and 5 La (2 at 2.86, 2 at 2.96 and 1 at 3.55 Å)", "Au1": "4 Au (2 at 3.15 and 2 at 3.56 Å) and 8 La (4 at 3.43 and 4 at 3.45 Å)", "Au2": "2 Rh at 2.76 Å (95° apart), 6 La at 3.05 to 3.32 Å and 1 Au at 3.15 Å", "Au3": "1 Rh at 2.74 Å, 7 La at 3.07 to 3.45 Å and 1 Au at 3.56 Å"}, "lowest_mixture_of_other_formulas": [{"formula": "LaAu2", "space_group": "Imma", "share_of_atoms": 0.375, "formation_energy_eV_per_atom": -0.883, "structure_is_from": "the Materials Project"}, {"formula": "LaRh", "space_group": "P6_3/mmc", "share_of_atoms": 0.333, "formation_energy_eV_per_atom": -0.812, "structure_is_from": "Alexandria"}, {"formula": "La3Au4", "space_group": "R-3", "share_of_atoms": 0.292, "formation_energy_eV_per_atom": -0.904, "structure_is_by_analogy": true}], "energy_above_that_mixture_meV_per_atom": 23}, "notes_on_the_results": {"notes": ["No lower state came from starting with parallel or opposed spins."]}, "run_times": {"relaxation_and_ground_state": ["The learned potential PET-MAD, first guess at the structure, which DFT may not use (12 atoms): 13 s on 4 vCPUs (AMD EPYC).", "Our DFT code, r²SCAN single point, 2 runs (12 atoms): 17 s (96 k-points, light settings) and 22 s (40 k-points, spin-polarised) on 4 vCPUs (AMD EPYC).", "Our DFT code, r²SCAN single point, 9 runs: from 12 s (12 atoms, 96 k-points, spin-polarised, light settings) to 40 s (24 atoms, 48 k-points, spin-polarised, light settings) on 16 vCPUs (AMD EPYC), summing to 2.5 min.", "Our DFT code, r²SCAN relaxation (12 atoms, 135 k-points, 6 steps): 19 s on 16 vCPUs (AMD EPYC).", "Our DFT code, r²SCAN single point with band energies (12 atoms, 160 k-points, bands at 214 k-points): 24 s on 16 vCPUs (AMD EPYC).", "Our DFT code, r²SCAN single point with density of states (12 atoms, 81 k-points, 648-point k-mesh for the density of states): 20 s on 16 vCPUs (AMD EPYC).", "Our DFT code, r²SCAN+SOC single point with density of states (12 atoms, 81 k-points, 648-point k-mesh for the density of states): 79 s on 16 vCPUs (AMD EPYC).", "Together these used 82 vCPU-minutes."]}}